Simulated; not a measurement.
{"material": "amorphous SiO₂/largely crystalline HfO₂ with an oxide layer of 75% Nb and 25% Zr", "family": "dipole layers between amorphous silica and largely crystalline hafnia", "design": {"dopant": "Nb", "codopant": "Zr", "share": 25}, "added_cations_1e14_per_cm2": {"Nb": 5.44, "Zr": 1.81}, "method": "Learned potentials made this structure. NEP89 quenched the two films, and PET-MAD relaxed them, and then, with every mass set to 25 u, melted the middle of the stack at 5000 K, held it at 3200 K for 4.5 ps, cooled it to 1400 K in 9 ps and then to 100 K, and relaxed it. r²SCAN at 500 eV (PAW, Γ point, dipole correction) then relaxed it for up to 12 steps, towards 0.12 eV/Å. Atoms tagged 0 stayed where the potentials put them, and those tagged 2 moved as one body. The undoped stacks' and crystalline oxides' values were calculated beforehand in the DFT code, with the same PAW files. A threshold shift is the vacuum step of a blank, which is the same stack with a layer of HfO₂, less this stack's.", "check_against_measurements": "This method missed its check: for six elements, differences between mean shifts were 0.32 V off, where 0.25 was allowed and predicting no change gives 0.44. That supports a large change's direction, and not its size. The other quantities are unchecked. No measured shift was compared for Nb. No measured shift was compared for Zr.", "limits": "There is no silicon channel, gate metal or fixed charge, and the layer was put at the interface by hand. The potentials have no explicit long-range electrostatics. PET-MAD's energies favour large dipoles more than r²SCAN's do, so it probably exaggerates differences between layers. The slab's free faces can set its gap. The melt's height is fixed by an assumed volume for each oxide, which the added thickness mostly repeats.", "note": "This is one small glass. Its step scatters from glass to glass by 0.6 to 1.2 V, depending on the layer, so only the mean of many is a prediction. A state's shares are as the DFT code divides it among the atoms, and another division would give other shares.", "zero_of_the_shifts": "The blank only adds HfO₂ to HfO₂, which should shift nothing, yet its vacuum step lies 0.26 ± 0.05 V from that of the stack with no layer, for an unknown cause. So the zero of these shifts is unsure by about that much, and those from the blank were mostly more negative than the measured ones. This layer's mean shift is negative from the blank and positive from the stack with no layer, so the calculation doesn't show which way it moves a threshold.", "threshold_shift_of_all_cells_V": {"mean": -0.156, "standard_error": 0.06, "cells": 126, "mean_from_the_stack_with_no_layer": 0.112}, "r2SCAN": {"vacuum_step_hafnia_less_silica_eV": -1.859, "slab_gap_eV": 3.53, "highest_filled_state_shares": {"Si": 0.0, "O": 0.95, "Hf": 0.05, "Nb": 0.0, "Zr": 0.0}, "lowest_empty_state_shares": {"Si": 0.01, "O": 0.32, "Hf": 0.05, "Nb": 0.61, "Zr": 0.0}, "threshold_shift_V": 0.165, "largest_force_left_eV_per_angstrom": 0.112, "dopants": {"Nb": {"effective_coordination_number": 5.11, "oxygen_bond_angstrom": 1.948, "share_of_its_oxygens_on_Si": 0.28, "share_of_its_oxygens_on_Hf": 0.59}, "Zr": {"effective_coordination_number": 5.35, "oxygen_bond_angstrom": 2.096, "share_of_its_oxygens_on_Si": 0.36, "share_of_its_oxygens_on_Hf": 0.45}}, "Si_O_Si_bridges": 41, "oxygens_on_one_Si": 14, "O_O_bonds": 0}, "structure_from_the_learned_potentials": {"cell_angstrom": [10.5, 10.5, 30.0], "elements": "Si O O O O O Si O O O O O Si Si O Si O O O Si O O O Si O Si Si Si O O Si Si O Si Si Si O O O Si Si O Si O O Si O O O O O Si O Si O O O O Si O Si O Si O O O O O O O O O O O O O O O Hf Hf O O O O O Hf Hf Hf Hf O O O O O O O Hf O Hf Hf O Hf O Hf Hf O O O O O Hf O O O O O O Hf O O O Hf O O Hf Hf O Hf O O Hf O Hf Hf O Hf O O O O O O Hf Hf O O Nb O O Nb O O O Zr O O Nb O O Nb Nb O O O O O O O Zr Nb O", "tags": "110111110011111110000100100001110110001000001000001010101010001011100111111222121221212111212211212222212221112112122112121111122212212211122211111111111111111111111111111", "positions_angstrom": [[10.082, 2.624, 11.718], [10.009, 7.036, 13.87], [5.498, 1.942, 7.927], [3.624, 8.244, 16.256], [8.467, 2.792, 11.952], [3.605, 7.874, 10.128], [2.521, 6.809, 9.557], [8.261, 2.55, 14.77], [8.62, 5.064, 6.828], [3.021, 6.167, 8.134], [3.378, 1.134, 12.529], [6.706, 4.437, 10.95], [5.071, 8.347, 10.631], [6.846, 3.145, 11.927], [6.29, 3.771, 18.666], [8.434, 6.703, 13.74], [5.81, 6.981, 11.161], [2.45, 4.68, 5.925], [6.457, 4.384, 8.157], [3.416, 8.642, 6.389], [3.221, 0.674, 7.568], [7.954, 6.057, 9.497], [1.993, 8.897, 7.185], [6.089, 3.212, 7.105], [1.64, 7.057, 15.326], [8.752, 9.887, 7.45], [2.376, 6.126, 6.619], [6.188, 8.374, 7.94], [5.011, 3.895, 6.102], [3.889, 1.366, 10.001], [0.722, 6.112, 14.387], [4.575, 0.881, 11.41], [9.232, 0.253, 6.15], [7.127, 6.004, 10.925], [8.244, 8.897, 15.838], [0.744, 7.982, 7.711], [3.233, 3.182, 7.92], [9.786, 8.64, 7.622], [1.116, 7.584, 9.245], [7.53, 5.58, 7.944], [8.826, 3.444, 6.729], [0.48, 1.343, 7.768], [0.002, 1.269, 6.208], [3.533, 9.895, 5.358], [2.255, 5.624, 10.59], [3.462, 3.5, 6.321], [7.404, 2.807, 6.258], [4.726, 8.61, 7.322], [8.807, 0.345, 8.769], [3.287, 2.171, 5.414], [8.045, 6.521, 12.188], [3.953, 1.818, 8.469], [0.379, 1.81, 12.886], [2.821, 0.724, 5.961], [1.595, 5.71, 13.127], [9.991, 2.781, 5.801], [5.932, 1.813, 11.526], [9.069, 2.975, 8.271], [6.14, 4.397, 17.15], [6.768, 6.92, 7.522], [9.789, 1.638, 8.828], [0.836, 6.633, 6.781], [1.87, 4.738, 11.873], [7.237, 9.408, 7.276], [4.896, 9.76, 11.459], [10.301, 1.824, 10.327], [0.432, 4.009, 11.58], [3.229, 7.18, 5.708], [1.272, 0.677, 5.447], [8.229, 5.277, 14.475], [7.749, 7.892, 14.656], [6.11, 8.776, 9.473], [1.056, 5.35, 20.81], [9.017, 5.451, 21.005], [8.92, 1.755, 20.963], [10.075, 5.354, 24.592], [2.018, 5.36, 24.632], [7.586, 3.612, 22.824], [3.513, 0.422, 17.128], [0.87, 0.104, 24.212], [6.513, 7.041, 19.045], [10.112, 3.603, 22.635], [2.019, 8.853, 24.632], [6.189, 8.77, 20.716], [4.819, 5.366, 24.573], [10.37, 0.291, 20.52], [3.45, 8.858, 23.097], [1.63, 3.444, 16.645], [4.911, 3.556, 20.488], [3.722, 6.98, 18.972], [4.821, 1.865, 24.575], [0.961, 9.054, 20.457], [10.112, 7.106, 22.636], [4.86, 7.11, 22.615], [1.852, 9.683, 17.579], [6.959, 10.483, 19.209], [8.703, 5.361, 23.12], [0.677, 0.789, 15.5], [8.702, 1.861, 23.119], [0.87, 7.106, 24.214], [7.588, 7.113, 22.824], [6.111, 0.114, 24.207], [4.819, 8.863, 24.571], [2.546, 8.671, 19.248], [0.871, 3.605, 24.214], [2.332, 0.106, 22.814], [4.86, 3.609, 22.619], [4.036, 10.164, 18.95], [8.971, 7.066, 19.043], [3.647, 5.405, 21.003], [6.112, 3.612, 24.207], [10.198, 2.86, 16.687], [3.667, 8.739, 20.993], [7.259, 5.363, 24.636], [6.242, 1.979, 20.472], [2.334, 3.609, 22.817], [10.075, 8.862, 24.591], [9.545, 0.841, 16.594], [9.552, 0.554, 18.614], [2.021, 1.855, 24.631], [7.85, 2.03, 17.151], [6.112, 7.113, 24.204], [6.231, 5.249, 20.752], [1.052, 4.052, 18.712], [5.062, 7.016, 20.54], [10.48, 3.581, 20.489], [7.745, 4.881, 17.053], [3.451, 1.858, 23.1], [7.262, 1.865, 24.642], [7.584, 0.115, 22.825], [7.784, 1.904, 19.183], [7.259, 8.864, 24.637], [3.45, 5.36, 23.099], [5.17, 0.179, 20.532], [2.331, 7.108, 22.812], [8.702, 8.864, 23.118], [8.91, 8.906, 20.793], [8.901, 3.643, 19.222], [3.855, 1.812, 20.997], [4.859, 0.111, 22.618], [10.079, 1.855, 24.588], [10.11, 0.102, 22.632], [10.373, 7.149, 20.489], [7.767, 5.364, 19.414], [5.265, 1.562, 14.281], [1.266, 7.036, 18.978], [2.395, 5.334, 19.32], [3.029, 0.047, 15.225], [5.283, 5.751, 17.013], [3.701, 6.421, 16.168], [5.496, 0.686, 16.861], [3.159, 3.855, 12.278], [0.984, 1.862, 20.506], [4.29, 3.553, 13.901], [0.208, 4.816, 15.279], [9.858, 9.132, 16.074], [8.862, 3.97, 15.705], [7.886, 10.485, 15.441], [3.7, 4.02, 18.991], [7.579, 8.637, 19.272], [1.881, 0.982, 13.777], [6.16, 3.728, 13.258], [1.361, 9.723, 13.581], [5.699, 3.379, 15.988], [4.021, 5.482, 14.607], [2.513, 2.811, 14.855], [2.665, 2.072, 17.519], [2.489, 5.278, 17.097], [1.5, 9.122, 15.575], [6.488, 1.5, 15.575], [7.607, 8.683, 17.3]]}, "structure_after_r2SCAN": {"cell_angstrom": [10.5, 10.5, 30.0], "elements": "Si O O O O O Si O O O O O Si Si O Si O O O Si O O O Si O Si Si Si O O Si Si O Si Si Si O O O Si Si O Si O O Si O O O O O Si O Si O O O O Si O Si O Si O O O O O O O O O O O O O O O Hf Hf O O O O O Hf Hf Hf Hf O O O O O O O Hf O Hf Hf O Hf O Hf Hf O O O O O Hf O O O O O O Hf O O O Hf O O Hf Hf O Hf O O Hf O Hf Hf O Hf O O O O O O Hf Hf O O Nb O O Nb O O O Zr O O Nb O O Nb Nb O O O O O O O Zr Nb O", "tags": "110111110011111110000100100001110110001000001000001010101010001011100111111222121221212111212211212222212221112112122112121111122212212211122211111111111111111111111111111", "positions_angstrom": [[10.106, 2.502, 11.752], [10.174, 6.778, 14.036], [5.498, 1.942, 7.927], [4.111, 7.756, 16.398], [8.494, 2.66, 12.01], [3.654, 7.706, 10.214], [2.512, 6.736, 9.579], [8.344, 2.134, 14.83], [8.62, 5.064, 6.828], [3.021, 6.167, 8.134], [3.381, 0.98, 12.497], [6.769, 4.357, 11.023], [5.119, 8.235, 10.666], [6.877, 3.027, 11.958], [6.344, 3.219, 18.657], [8.609, 6.398, 13.734], [5.939, 6.93, 11.236], [2.45, 4.68, 5.925], [6.457, 4.384, 8.157], [3.416, 8.642, 6.389], [3.221, 0.674, 7.568], [7.98, 5.998, 9.5], [1.993, 8.897, 7.185], [6.089, 3.212, 7.105], [1.811, 6.737, 15.426], [8.752, 9.887, 7.45], [2.376, 6.126, 6.619], [6.188, 8.374, 7.94], [5.011, 3.895, 6.102], [3.912, 1.305, 9.987], [0.907, 5.784, 14.464], [4.598, 0.776, 11.378], [9.232, 0.253, 6.15], [7.218, 5.915, 10.953], [8.207, 8.491, 15.864], [0.744, 7.982, 7.711], [3.233, 3.182, 7.92], [9.786, 8.64, 7.622], [1.14, 7.566, 9.249], [7.53, 5.58, 7.944], [8.826, 3.444, 6.729], [0.48, 1.343, 7.768], [0.002, 1.269, 6.208], [3.533, 9.895, 5.358], [2.216, 5.497, 10.559], [3.462, 3.5, 6.321], [7.404, 2.807, 6.258], [4.726, 8.61, 7.322], [8.807, 0.345, 8.769], [3.287, 2.171, 5.414], [8.238, 6.352, 12.173], [3.953, 1.818, 8.469], [0.386, 1.599, 12.865], [2.821, 0.724, 5.961], [1.747, 5.561, 13.137], [9.991, 2.781, 5.801], [5.951, 1.72, 11.492], [9.069, 2.975, 8.271], [6.194, 3.824, 17.135], [6.768, 6.92, 7.522], [9.789, 1.638, 8.828], [0.836, 6.633, 6.781], [1.927, 4.593, 11.86], [7.237, 9.408, 7.276], [4.928, 9.663, 11.46], [10.32, 1.797, 10.318], [0.455, 3.888, 11.695], [3.229, 7.18, 5.708], [1.272, 0.677, 5.447], [8.435, 4.907, 14.343], [7.806, 7.469, 14.671], [6.11, 8.695, 9.485], [1.032, 4.778, 20.802], [8.995, 4.903, 20.998], [8.897, 1.196, 20.956], [10.047, 4.788, 24.576], [1.99, 4.794, 24.615], [7.558, 3.046, 22.807], [3.55, -0.304, 16.987], [0.842, -0.462, 24.195], [6.501, 6.506, 19.053], [10.084, 3.037, 22.618], [1.991, 8.287, 24.615], [6.153, 8.225, 20.718], [4.791, 4.8, 24.556], [10.349, -0.246, 20.5], [3.422, 8.292, 23.08], [1.73, 2.909, 16.688], [4.898, 2.988, 20.471], [3.713, 6.425, 18.901], [4.793, 1.299, 24.558], [0.923, 8.515, 20.365], [10.084, 6.54, 22.619], [4.833, 6.544, 22.598], [1.893, 8.978, 17.381], [6.926, 9.938, 19.227], [8.675, 4.795, 23.103], [0.605, 0.39, 15.388], [8.674, 1.295, 23.102], [0.842, 6.54, 24.197], [7.56, 6.547, 22.807], [6.083, -0.452, 24.19], [4.792, 8.297, 24.554], [2.512, 8.108, 19.173], [0.843, 3.039, 24.197], [2.304, -0.46, 22.797], [4.832, 3.043, 22.602], [3.98, 9.629, 18.923], [8.959, 6.508, 19.021], [3.615, 4.856, 20.97], [6.084, 3.046, 24.19], [10.23, 2.459, 16.67], [3.618, 8.149, 20.95], [7.232, 4.797, 24.62], [6.213, 1.425, 20.458], [2.306, 3.043, 22.8], [10.047, 8.296, 24.574], [9.506, 0.468, 16.566], [9.575, 0.096, 18.584], [1.993, 1.289, 24.614], [7.763, 1.414, 17.167], [6.084, 6.547, 24.187], [6.202, 4.7, 20.74], [1.095, 3.416, 18.736], [5.028, 6.474, 20.513], [10.469, 3.015, 20.488], [7.799, 4.302, 16.962], [3.423, 1.292, 23.083], [7.234, 1.299, 24.625], [7.556, -0.451, 22.808], [7.763, 1.367, 19.177], [7.231, 8.298, 24.62], [3.422, 4.794, 23.082], [5.123, -0.372, 20.503], [2.303, 6.542, 22.795], [8.674, 8.298, 23.101], [8.88, 8.343, 20.78], [8.898, 3.1, 19.221], [3.829, 1.255, 20.984], [4.831, -0.455, 22.601], [10.051, 1.289, 24.571], [10.082, -0.464, 22.616], [10.356, 6.592, 20.463], [7.754, 4.82, 19.424], [5.338, 1.186, 14.146], [1.252, 6.447, 18.982], [2.392, 4.757, 19.31], [2.923, -0.481, 15.085], [5.366, 5.184, 17.083], [3.811, 5.993, 16.308], [5.5, -0.005, 16.649], [3.196, 3.666, 12.23], [0.976, 1.3, 20.556], [4.274, 3.204, 13.863], [0.385, 4.435, 15.245], [9.808, 8.75, 16.138], [9.007, 3.612, 15.603], [7.9, 10.04, 15.358], [3.705, 3.424, 18.966], [7.547, 8.099, 19.281], [1.856, 0.662, 13.691], [6.175, 3.514, 13.318], [1.258, 9.437, 13.378], [5.661, 2.815, 16.018], [4.046, 5.037, 14.722], [2.542, 2.362, 14.821], [2.711, 1.39, 17.373], [2.513, 4.76, 17.146], [1.254, 8.768, 15.356], [6.472, 1.008, 15.505], [7.58, 8.207, 17.308]]}, "run_times": ["melt and quench of 2 cells with the learned potential PET-MAD, 64 runs (171 atoms): 4,089 to 6,558 s each on 4 vCPUs (AMD EPYC).", "r²SCAN relaxation, 128 runs (171 atoms): 105 to 1,025 s each on 16 vCPUs (AMD EPYC, Intel Xeon).", "HSE06 single point, 4 runs (171 atoms): 503 to 756 s each on 16 vCPUs (AMD EPYC)."]}